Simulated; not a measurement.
{"formula": "(C6H4O2)(C6I2F4)", "space_group": "P-1", "property": "Bader charges", "method": {"name": "r²SCAN+rVV10, with Bader's analysis of the density", "program": "our DFT code", "known_error": "In our tests on over 100 crystals, our DFT code's and VASP's mean charges of an element differed by 0.01 e in the median, and by about 0.3 e at most, in perchlorates, where our DFT code's match a calculation with all the electrons."}, "notes": ["Sites are numbered by element in the order of the structure's list, and are given only where an element's atoms differ by 0.05 e or more.", "A Bader charge is not an oxidation state: in a salt it's usually smaller, and in an alloy it also counts how the atoms share the space.", "Our own script averages the atoms' charges, and gives any maximum of the density on a bond between two like atoms of a non-metal or metalloid to those atoms.", "The values leave out spin–orbit coupling."], "caution": "The crystal's structure or ground state is in some doubt; see the notes after the results.", "structure": {"cell": {"a": 5.763, "b": 5.997, "c": 9.65, "alpha": 101, "beta": 94.25, "gamma": 99.36}, "sites": [["C", "2i", 0.0672, 0.2933, 0.4469], ["C", "2i", 0.0581, 0.835, 0.079], ["C", "2i", 0.1056, 0.6291, 0.6291], ["C", "2i", 0.1723, 0.2032, 0.007], ["C", "2i", 0.1767, 0.4217, 0.577], ["C", "2i", 0.2267, 0.0482, 0.0813], ["H", "2i", 0.2908, 0.3633, 0.0081], ["H", "2i", 0.3936, 0.0737, 0.1471], ["O", "2i", 0.1071, 0.6918, 0.1467], ["I", "2i", 0.4586, 0.3243, 0.6833], ["F", "2i", 0.131, 0.0938, 0.3905], ["F", "2i", 0.2042, 0.76, 0.7543]], "relaxed_in": "r²SCAN+rVV10", "starting_structure": "a measured one from the Crystallography Open Database"}, "values": {"mean_charges_e": {"C": 0.34, "H": 0.1, "O": -1.14, "I": 0.29, "F": -0.69}, "charges_of_unlike_sites_e": {"C1": 0.62, "C2": 1.0, "C3": 0.61, "C4": -0.03, "C5": -0.15, "C6": -0.04}, "mean_basin_volumes_Å3": {"C": 9.4, "H": 6.4, "O": 17.1, "I": 42.5, "F": 15.1}}, "ground_state": {"method": "r²SCAN+rVV10", "program": "our DFT code", "energy_above_hull_meV_per_atom": 394, "magnetic_order": "none"}, "notes_on_the_results": {"notes": ["The remaining notes are on the crystal's structure and ground state.", "Its volume ends 9% smaller than in the measured structure from which it began. The calculation leaves out thermal and zero-point expansion.", "In our tests on crystals of molecules, so narrow a gap in r²SCAN+rVV10 was typically 25 to 40% narrower than HSE06's, which may itself be too narrow."]}, "run_times": {"this_property": ["Our DFT code, r²SCAN+rVV10 single point with Bader charges (24 atoms, 140 k-points): 21 s on 16 vCPUs (AMD EPYC)."]}}